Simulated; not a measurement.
{"formula": "RhSF", "space_group": "P3m1", "property": "point defect", "of": {"defect": "interstitial Rh"}, "method": {"name": "r²SCAN+rVV10 supercell at one k-point, searched from several starting structures in PBEsol, relaxed in VASP, given its energies by single points in our DFT code, corrected for its size, and set against HSE06's band edges", "program": "VASP 6.6.1 for the supercells' structures, with our DFT code for their energies, our DFT code for the band edges and the permittivity, and pydefect 0.10.1 for the correction", "known_error": "This sort of defect wasn't checked systematically, but donors' levels deeper than 0.1 eV were 0.4 eV from measured ones on average, and anion vacancies' 0.6 eV; formation energies were 0.5 eV off for Schottky and Frenkel pairs, nearly all in halides, and a like calculation of neutral oxygen vacancies was 0.8 eV off. All those tests but the oxygen vacancies' had VASP's energies for the supercells, and not our DFT code's. The cells weren't relaxed again in our DFT code, which would usually change the energies only slightly. A capture's relaxation and emission peak are more sensitive to that."}, "notes": ["Charges from +3 to −3 were calculated, in a supercell of 54 atoms whose images lie 9.8 Å apart. There, at one mean-value k-point, away from Γ, VASP relaxed 22 defect structures with PBEsol, and then, with r²SCAN+rVV10, the best at each charge that the defect held. A relaxation stops, often at its first step in the second functional, once it is predicted to gain under 4 meV more in the first or 8 meV in the second, and that gain is counted. One that runs out of steps may have up to 50 meV left. The size correction (after Kumagai and Oba) uses a static permittivity of 5.0 to 17.5 by axis.", "The remaining notes are on the crystal's structure and ground state.", "In our tests on compounds of Rh, Ir, Pd, Pt or Au with oxygen or a halogen, the gap in r²SCAN+rVV10 was typically 30 to 50% narrower than HSE06's, which may itself be too wide."], "caution": "Some of these results are doubtful; see the notes after them.", "values": {"host_band_gap_eV": 2.05, "stable_charges": [3, 2, 1, 0, -1], "transition_levels": [{"charges": "+3/+2", "above_valence_band_eV": null, "below_conduction_band_eV": null}, {"charges": "+2/+1", "above_valence_band_eV": 0.89, "below_conduction_band_eV": 1.16}, {"charges": "+1/0", "above_valence_band_eV": 1.31, "below_conduction_band_eV": 0.74}, {"charges": "0/-1", "above_valence_band_eV": 1.47, "below_conduction_band_eV": 0.58}], "formation_energy_with_fermi_level_at_valence_band_top_eV": {"+3": null, "+2": 0.08, "+1": 0.97, "0": 2.28, "-1": 3.75, "-2": 6.01, "-3": 8.47}, "formation_energy_with_fermi_level_in_mid_gap_eV": 2.0, "growth_for_these_energies": {"favours_the_defect": "most", "chemical_potentials_from_elements_at_0_K_eV": {"Rh": 0.0}, "in_equilibrium_with": ["elemental Rh"]}, "opposite_growth": {"chemical_potentials_from_elements_at_0_K_eV": {"Rh": -1.06}, "in_equilibrium_with": ["solid Rh₂S₃ from the Materials Project", "solid SF₆ from the Materials Project"], "adds_to_formation_energy_eV": 1.06}, "unpaired_electrons": {"+3": null, "+2": 3, "+1": 2, "0": 1, "-1": 0}, "capture_of_a_carrier": {"charge_before": 2, "captures": "electron", "zero_phonon_line_eV": 1.15, "relaxation_energy_eV": 0.1, "mean_phonon_energy_meV": null, "huang_rhys_factor": null, "classical_barrier_to_nonradiative_capture_eV": null, "emission_peak_if_radiative_eV": 1.05, "emission_width_at_300_K_eV": 0.17}}, "structure": {"cell": {"a": 3.276, "c": 4.817}, "sites": [["Rh", "1a", 0, 0, 0], ["S", "1b", "1/3", "2/3", 0.2467], ["F", "1c", "2/3", "1/3", 0.7524]], "relaxed_in": "r²SCAN+rVV10", "starting_structure": "a guess, made by putting other elements into another crystal's structure, and relaxing or resizing it with learned potentials"}, "ground_state": {"method": "r²SCAN+rVV10", "program": "our DFT code", "energy_above_hull_meV_per_atom": 0, "magnetic_order": "none"}, "notes_on_the_results": {"notes": ["Aligned by the mean electrostatic potential, HSE06's valence-band top lies 0.64 eV below r²SCAN+rVV10's, and its conduction-band bottom 0.24 eV above r²SCAN+rVV10's, whose gap is 1.17 eV with the supercell's settings. Unless it is said below, a deep level stays put while those edges move, so its depth changes by that edge's shift.", "The formation energies and levels are from single points in our DFT code with r²SCAN+rVV10, at the same k-point, on the structures that VASP relaxed: the perfect cell's and the defect's at charges of +3, +2, +1, 0, −1, −2 and −3. The elements' energies are our DFT code's too, as the chemical potentials are. The structures, the spins, the orbitals that decide which states count and the relaxation that follows a capture are VASP's. So are r²SCAN's own gap and band edges above.", "At a charge of +3, it has 3 F at 2.13 Å and 3 S at 2.30 Å. At a charge of +2, with three unpaired electrons and 54% of the atoms' spin on one Rh, it has 3 F at 2.27 Å, 3 S at 2.34 Å and 2 Rh at 2.66 to 2.69 Å. At a charge of +1, with two unpaired electrons and 58% of the atoms' spin on one Rh, it has 3 S at 2.29 to 2.37 Å, 3 F at 2.29 to 2.37 Å and 2 Rh at 2.65 to 2.69 Å. At a charge of 0, with one unpaired electron and 55% of the atoms' spin on one Rh, it has 3 S at 2.26 to 2.29 Å, 3 F at 2.38 to 2.43 Å and 2 Rh at 2.59 to 2.62 Å. At a charge of −1, it has 3 S at 2.24 to 2.33 Å, 3 F at 2.36 to 2.47 Å and 2 Rh at 2.58 to 2.66 Å.", "At a charge of +2 the defect can capture an electron from the conduction-band bottom, which frees 1.15 eV. The atoms then move, by 1.8 amu^½ Å in mass-weighted distance, and give 0.10 eV to phonons, so the emission peaks at 1.05 eV. Of that relaxation, 0.04 eV is the correction for the cell's size, mostly for the ions' polarisation beyond it. The motion and its forces are only those within the cell. They relax too little within the cell for the phonons' energy to be told from noise, but by a classical estimate the band is 0.17 eV wide at half its height at 300 K. As it came, that energy is 43 meV, for a Huang–Rhys factor of 2.3, which is only for information. The two states' parabolas cross 2.8 eV up, which is the classical barrier to capture without light. Any error in HSE06's gap passes into these energies. This isn't the light of a transition within Rh's own d or f shells, which wasn't calculated. With so little relaxation the barrier can't be told from noise either. In our tests in GaN, this method's emission peaks were 0.15 to 0.9 eV too low.", "Where Rh has a partly filled d or f shell, its levels are less sure, since r²SCAN misplaces such a shell. The spin isn't settled, since with two unpaired electrons the charge of +3 lies only about 0.12 eV higher than with none.", "F₂ is taken as no richer than at 1000 K and 1 bar, and all else is at 0 K. With the Fermi level near enough to the valence-band top its energy may be below zero, and if so it would form until it had pushed the Fermi level back.", "At a charge of −2 and −3, where it isn't stable, the last carriers may be the band's own, which only so small a cell holds near the defect. The size correction reaches 1.7 eV, so the energy at a charge of +3 is less sure. The level (+3/+2) lies inside r²SCAN's own valence band, and would leave the gap if it moved with that edge to HSE06's. The charge 0 is stable by only 0.08 eV, which is within this method's error, so it may not be stable at all. Each charge's spin was chosen at a k-point that splits degenerate levels, and in PBEsol unless another came close there, so a higher one may be the true one. Only its likeliest places were calculated, so a lower one may have been missed. Only the nearest neighbours are listed, so longer bonds may be left out.", "At one or more charges, the potentials at the distant atoms, on which the correction for the supercell's size is aligned, disagree among themselves. So that correction is unusually uncertain there, and the values that it's likeliest to spoil aren't given."]}, "run_times": {"this_property": ["Our DFT code, r²SCAN single point, 2 runs (3 atoms): 3 s (972 k-points) and 4 s (240 k-points) on 4 vCPUs.", "Our DFT code, r²SCAN single point with band energies, 3 runs (3 atoms, 240 k-points): from 3 s (bands at 17 k-points) to 6 s (bands at 193 k-points) on 4 vCPUs (AMD EPYC), summing to 13 s.", "Our DFT code, HSE06 single point with band energies (3 atoms, 384 k-points, bands at 3 k-points): 14 s on 16 vCPUs (Intel Xeon).", "Our DFT code, r²SCAN single point with band energies (3 atoms, 450 k-points, bands at 4 k-points): 7 s on 4 vCPUs (Intel Xeon).", "Our DFT code, r²SCAN DFPT Γ-point phonons, permittivity and Born charges with their ground state (3 atoms, 384 k-points, further k-points of its own for the field's response): 19 s on 4 vCPUs (Intel Xeon).", "pydefect, finite-size charge corrections, 31 runs: 2 to 4 s each on 4 vCPUs, summing to 76 s.", "Our DFT code, r²SCAN+rVV10 single point, 8 runs (1 k-point): from 16 s (54 atoms) to 35 s (55 atoms, spin-polarised, charged cell) on 4 vCPUs (Intel Xeon), summing to 3.3 min.", "Our DFT code, r²SCAN+rVV10 single point with band energies (3 atoms, 450 k-points, bands at 4 k-points): 6 s on 4 vCPUs (Intel Xeon).", "Its runs, timed or not, include those on the perfect crystal, and any on an element, but not those behind its hull of competing phases."]}}